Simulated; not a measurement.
{"formula": "NdNiSi2", "space_group": "Cmcm", "property": "relaxed structure and formation energy", "method": {"name": "r²SCAN", "program": "our DFT code", "known_error": "On compounds of trivalent lanthanides with 4f in the core in our tests, it missed measured volumes by 1.5% and five formation enthalpies by 0.1 eV per atom on average. Its competing phases and elements may have used one too. Put on one zero, their energies agreed within 0.13 meV per atom in nine of ten, but about one magnetic run in fifty ended in another state."}, "notes": ["A learned potential took the relaxation's first steps, and DFT finished it. No distortion of lower symmetry was looked for, except any that an order of spins or orbitals brings, so the crystal may be unstable against one.", "The hull is built from a list of measured and predicted phases of these elements, in the same method. Most of those were relaxed by a learned potential and then loosely by DFT, which in a few left the potential's cell as it was.", "The states at the Fermi level are averaged over about 0.1 eV.", "A label such as Si1 counts that element's sites, in the structure's order.", "The formation energy is relative to double hcp Nd, ferromagnetic fcc Ni and diamond Si.", "Our list of phases has no other structure of this formula, so none was compared.", "Nd is calculated as trivalent, with its 4f electrons held in the core, so their moment and levels are left out. Its PAW file is pslibrary's, regenerated with an added f projector that was set by agreement with VASP.", "Holding 4f in the core leaves false steps in formation energy from one lanthanide to the next. The energy above the hull mostly cancels these steps. A frozen 4f shell overstates the lanthanides' contraction. In our r²SCAN tests against measured cells, insulators' volumes were typically 2% too large with Pr or Nd and 1 to 2% too small with Dy to Tm, against 0.5% too large with Y, La or Lu."], "structure": {"cell": {"a": 4.139, "b": 16.405, "c": 4.046}, "sites": [["Nd", "4c", 0, 0.1069, 0.25], ["Ni", "4c", 0, 0.3185, 0.25], ["Si", "4c", 0, 0.459, 0.25], ["Si", "4c", 0, 0.7501, 0.25]], "relaxed_in": "r²SCAN", "before_relaxation": {"source": "a calculated one from the Materials Project", "space_group": "Cmcm", "cell": {"a": 4.143, "b": 16.389, "c": 4.046}, "sites": [["Nd", "4c", 0, 0.1066, 0.25], ["Ni", "4c", 0, 0.3186, 0.25], ["Si", "4c", 0, 0.4591, 0.25], ["Si", "4c", 0, 0.7502, 0.25]]}}, "values": {"formation_energy_eV_per_atom": -0.852, "energy_above_hull_meV_per_atom": 0, "band_gap_eV": 0.0, "states_at_fermi_level_per_eV_per_atom": 0.4, "unenhanced_sommerfeld_coefficient_mJ_per_K2_per_mol_of_atoms": 0.95, "density_g_per_cm3": 6.26, "volume_Å3_per_atom": 17.17, "magnetic_order_without_4f_moments": "none", "dimensions_of_bonding": 3, "is_polar": false, "nearest_neighbours_Å": {"Ni–Si": 2.3, "Nd–Si": 3.09}, "neighbours": {"Nd": "10 Si at 3.09 to 3.19 Å and 4 Ni at 3.14 Å", "Ni": "5 Si (1 at 2.30, 2 at 2.31 and 2 at 2.35 Å) and 4 Nd at 3.14 Å", "Si1": "1 Ni at 2.30 Å, 2 Si at 2.43 Å and 6 Nd (4 at 3.09 and 2 at 3.19 Å)", "Si2": "4 Ni (2 at 2.31 and 2 at 2.35 Å), 4 Si at 2.89 Å and 4 Nd (2 at 3.10 and 2 at 3.13 Å)"}, "shortest_distances_of_other_pairs_Å": {"Ni–Ni": 3.66}, "lowest_mixture_of_other_formulas": [{"formula": "Nd2Ni3Si5", "space_group": "Ibam", "share_of_atoms": 0.625, "formation_energy_eV_per_atom": -0.783, "structure_is_from": "the Materials Project"}, {"formula": "Nd2NiSi3", "space_group": "Fmmm", "share_of_atoms": 0.375, "formation_energy_eV_per_atom": -0.882, "structure_is_from": "Alexandria"}], "energy_above_that_mixture_meV_per_atom": -32}, "notes_on_the_results": {"notes": ["The relaxed crystal is itself among the listed phases, one from the Materials Project, and the Materials Project or the COD lists a sample in its space group.", "No lower state came from starting with parallel or opposed spins."]}, "run_times": {"relaxation_and_ground_state": ["The learned potential PET-OMat, first guess at the structure, which DFT may not use (8 atoms): 10 s on 4 vCPUs (Intel Xeon).", "Our DFT code, r²SCAN single point, 8 runs (8 atoms): from 9 s (280 k-points, light settings) to 21 s (280 k-points, spin-polarised, light settings) on 4 vCPUs (AMD EPYC), summing to 1.8 min.", "Our DFT code, r²SCAN single point, 4 runs (16 atoms, spin-polarised, light settings): from 9 s (140 k-points) to 18 s (144 k-points) on 16 vCPUs (AMD EPYC), summing to 52 s.", "Our DFT code, r²SCAN relaxation, 2 runs (8 atoms): 7 s (270 k-points, 5 steps) and 9 s (630 k-points, 4 steps) on 16 vCPUs (AMD EPYC).", "Our DFT code, r²SCAN single point with band energies (8 atoms, 320 k-points, bands at 274 k-points): 8 s on 16 vCPUs (AMD EPYC).", "Together these used 28 vCPU-minutes."]}}